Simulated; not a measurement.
{"formula": "BaSrAg2O4", "space_group": "I4/mmm", "property": "relaxed structure and formation energy", "method": {"name": "r²SCAN", "program": "dft", "known_error": "On oxides and halides in our tests, it missed measured formation enthalpies by 0.07 eV per atom and volumes by 1% on average. Its competing phases and elements may have used any of our builds. Put on one zero, their energies agreed within 0.13 meV per atom in nine of ten, but about one magnetic run in fifty ended in another state."}, "notes": ["A learned potential took the relaxation's first steps, and DFT finished it. No distortion of lower symmetry was looked for, except any that an order of spins or orbitals brings, so the crystal may be unstable against one.", "The hull is built from a list of measured and predicted phases of these elements, in the same method. Most of those were relaxed by a learned potential and then loosely by DFT, which in a few left the potential's cell as it was.", "In our tests the cohesive energies of 22 transition metals missed by 0.4 eV per atom on average, and a compound carries its elements' errors in proportion.", "The states at the Fermi level are averaged over about 0.1 eV.", "Our list of phases has no other structure of this formula, so none was compared."], "caution": "Some of these results are doubtful; see the notes after them.", "values": {"formation_energy_eV_per_atom": -1.625, "energy_above_hull_meV_per_atom": 17, "cohesive_energy_eV_per_atom": 4.24, "band_gap_eV": 0.0, "states_at_fermi_level_per_eV_per_atom": 0.15, "unenhanced_sommerfeld_coefficient_mJ_per_K2_per_mol_of_atoms": 0.34, "density_g_per_cm3": 6.61, "volume_Å3_per_atom": 15.85, "magnetic_order": "none", "dimensions_of_bonding": 3, "is_polar": false, "nearest_neighbours_Å": {"Ag–O": 2.12, "Ba–O": 2.76, "Sr–O": 2.76}, "neighbours": {"Ag": "4 O at 2.12 Å [AgO₄ square]", "Ba": "8 O at 2.76 Å [BaO₈ cube]", "Sr": "8 O at 2.76 Å [SrO₈ cube]", "O": "2 Ag at 2.12 Å (180° apart), 2 Ba at 2.76 Å and 2 Sr at 2.76 Å"}, "shortest_distances_of_other_pairs_Å": {"Ag–Ba": 3.48, "Ag–Sr": 3.48, "Ag–Ag": 3.53, "Ba–Sr": 3.53}, "lowest_mixture_of_other_formulas": [{"formula": "BaAgO2", "space_group": "P4/mmm", "share_of_atoms": 0.5, "formation_energy_eV_per_atom": -1.62, "structure_is_from": "the Materials Project"}, {"formula": "SrAgO2", "space_group": "P4/mmm", "share_of_atoms": 0.5, "formation_energy_eV_per_atom": -1.663, "structure_is_from": "the Materials Project"}], "energy_above_that_mixture_meV_per_atom": 17}, "structure": {"cell": {"a": 5.997, "c": 7.05}, "sites": [["Ag", "4d", 0, 0.5, 0.25], ["Ba", "2a", 0, 0, 0], ["Sr", "2b", 0, 0, 0.5], ["O", "8f", 0.25, 0.25, 0.25]], "relaxed_in": "r²SCAN", "before_relaxation": {"source": "a calculated one, made by putting other elements into a structure from the Materials Project or the Crystallography Open Database and relaxing it with the learned potential PET-OMat", "space_group": "I4/mmm", "cell": {"a": 6.067, "c": 7.186}, "sites": [["Ag", "4d", 0, 0.5, 0.25], ["Ba", "2a", 0, 0, 0], ["Sr", "2b", 0, 0, 0.5], ["O", "8f", 0.25, 0.25, 0.25]]}}, "notes_on_the_results": {"notes": ["Through its 4 O, Ag shares edges with 4 Ba and 4 Sr, and corners with 4 Ag (Ag–O–Ag 180°). Through its 8 O, Ba shares faces with 2 Sr, edges with 8 Ag and 4 Sr, and corners with 8 Ba. Through its 8 O, Sr shares faces with 2 Ba, edges with 8 Ag and 4 Ba, and corners with 8 Sr.", "The formation energy is relative to fcc Ag, bcc Ba, fcc Sr (ferromagnetic in r²SCAN, unlike the real metal; the moments lower that metal by about 8 meV per Sr atom) and O₂ molecules.", "No lower state came from starting with parallel or opposed spins.", "Its electrons could fill whole bands, but these overlap the next by at least 1.23 eV.", "By the formula's charges, there are holes on its Ag or its anions, which r²SCAN may spread too far. So the real crystal may have moments or a gap, as most other salts with such holes do in our calculations."]}, "run_times": {"relaxation_and_ground_state": ["r²SCAN single point, 10 runs: from 4 s (8 atoms, 6×6×6 k-mesh, light settings) to 11 s (16 atoms, 72 k-points, spin-polarised, light settings) on 4 vCPUs (AMD EPYC), summing to 77 s.", "r²SCAN single point (16 atoms, 108 k-points, spin-polarised, light settings): 7 s on 16 vCPUs (AMD EPYC).", "r²SCAN relaxation (8 atoms, 7×7×7 k-mesh, 5 steps): 9 s on 4 vCPUs (AMD EPYC).", "r²SCAN single point with band energies (8 atoms, 7×7×7 k-mesh, bands at 163 k-points): 15 s on 4 vCPUs (AMD EPYC).", "Together these used 8.6 vCPU-minutes."]}}